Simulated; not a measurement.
{"formula": "ZnInGaSeS3", "space_group": "P1", "property": "relaxed structure and formation energy", "method": {"name": "r²SCAN", "program": "dft", "known_error": "On compounds other than oxides and halides in our tests, it missed measured formation enthalpies by 0.06 eV per atom and volumes by 1.6% on average. Its competing phases and elements may have used any of our builds. Put on one zero, their energies agreed within 0.13 meV per atom in nine of ten, but about one magnetic run in fifty ended in another state."}, "notes": ["A learned potential took the relaxation's first steps, and DFT finished it. No distortion of lower symmetry was looked for, except any that an order of spins or orbitals brings, so the crystal may be unstable against one.", "The hull is built from a list of measured and predicted phases of these elements, in the same method. Most of those were relaxed by a learned potential and then loosely by DFT, which in a few left the potential's cell as it was.", "A label such as S1 counts that element's sites, in the structure's order.", "Our list of phases has no other structure of this formula, so none was compared.", "The gap in r²SCAN is typically 20 to 30% too narrow, by our tests."], "values": {"formation_energy_eV_per_atom": -0.83, "energy_above_hull_meV_per_atom": 12, "cohesive_energy_eV_per_atom": 3.42, "band_gap_eV": 2.21, "gap_is_direct": true, "least_direct_gap_eV": 2.21, "density_g_per_cm3": 4.27, "volume_Å3_per_atom": 23.61, "magnetic_order": "none", "dimensions_of_bonding": 3, "is_polar": true, "nearest_neighbours_Å": {"Ga–S": 2.28, "Zn–S": 2.34, "Ga–Se": 2.41, "In–S": 2.48}, "neighbours": {"Zn": "3 S (1 at 2.34 and 2 at 2.35 Å) and 1 Se at 2.46 Å [ZnS₃Se tetrahedron, angles 104 to 113°]", "In": "3 S (2 at 2.48 and 1 at 2.49 Å) and 1 Se at 2.58 Å [InS₃Se tetrahedron]", "Ga": "3 S (1 at 2.28 and 2 at 2.29 Å) and 1 Se at 2.41 Å [GaS₃Se tetrahedron, angles 105 to 117°]", "Se": "1 Ga at 2.41 Å, 1 Zn at 2.46 Å and 1 In at 2.58 Å", "S1, S2 and S3": "1 Ga at 2.28 to 2.29 Å, 1 Zn at 2.34 to 2.35 Å and 1 In at 2.48 to 2.49 Å"}, "shortest_distances_of_other_pairs_Å": {"Zn–Ga": 3.79, "In–Ga": 3.82, "Zn–In": 3.92}, "lowest_mixture_of_other_formulas": [{"formula": "ZnGa2S4", "space_group": "I-4", "share_of_atoms": 0.5, "formation_energy_eV_per_atom": -0.891, "structure_is_from": "the Materials Project"}, {"formula": "ZnIn2Se4", "space_group": "I-4", "share_of_atoms": 0.25, "formation_energy_eV_per_atom": -0.757, "structure_is_from": "the Materials Project"}, {"formula": "In2S3", "space_group": "I4_1/amd", "share_of_atoms": 0.179, "formation_energy_eV_per_atom": -0.767, "structure_is_from": "the Materials Project"}, {"formula": "ZnS", "space_group": "F-43m", "share_of_atoms": 0.071, "formation_energy_eV_per_atom": -0.982, "structure_is_from": "the Materials Project"}], "energy_above_that_mixture_meV_per_atom": 12}, "structure": {"cell": {"a": 5.581, "b": 5.582, "c": 6.551, "alpha": 114.32, "beta": 114.32, "gamma": 90.82}, "sites": [["Zn", "1a", 0, 0, 0], ["In", "1a", 0.4949, 0.5093, 0.0043], ["Ga", "1a", 0.2546, 0.7648, 0.5099], ["Se", "1a", 0.8902, 0.3761, 0.2872], ["S", "1a", 0.1104, 0.1101, 0.7368], ["S", "1a", 0.367, 0.8976, 0.2684], ["S", "1a", 0.6203, 0.6408, 0.7368]], "relaxed_in": "r²SCAN", "before_relaxation": {"source": "a calculated one from the Open Quantum Materials Database", "space_group": "P1", "cell": {"a": 5.593, "b": 5.61, "c": 6.597, "alpha": 114.34, "beta": 114.26, "gamma": 90.81}, "sites": [["Zn", "1a", 0, 0, 0], ["In", "1a", 0.4917, 0.5112, 0.003], ["Ga", "1a", 0.2552, 0.7672, 0.5099], ["Se", "1a", 0.8873, 0.3773, 0.2877], ["S", "1a", 0.1054, 0.1123, 0.7338], ["S", "1a", 0.3717, 0.9046, 0.2711], ["S", "1a", 0.6209, 0.6379, 0.7338]]}}, "notes_on_the_results": {"notes": ["Through its 1 Se and 3 S, Zn shares corners with 4 In and 4 Ga. Through its 1 Se and 3 S, In shares corners with 4 Zn and 4 Ga. Through its 1 Se and 3 S, Ga shares corners with 4 Zn and 4 In.", "The formation energy is relative to hcp Zn, tetragonal In, α-Ga, trigonal Se and orthorhombic S₈.", "No moments survive from a start with parallel spins.", "The band gap is direct, at Γ."]}, "run_times": {"relaxation_and_ground_state": ["The learned potential PET-MAD, first guess at the structure, which DFT may not use (7 atoms): 15 s on 4 vCPUs (AMD EPYC).", "r²SCAN single point (7 atoms, 4×4×4 k-mesh, spin-polarised): 28 s on 4 vCPUs (AMD EPYC).", "r²SCAN single point (7 atoms, 294 k-points): 14 s on 16 vCPUs (AMD EPYC).", "r²SCAN relaxation (7 atoms, 4×4×4 k-mesh, 5 steps): 19 s on 4 vCPUs (AMD EPYC).", "r²SCAN single point with band energies (7 atoms, 4×4×4 k-mesh, bands at 245 k-points): 13 s on 16 vCPUs (AMD EPYC).", "r²SCAN single point with band energies (7 atoms, 4×4×4 k-mesh, bands at 7 k-points): 11 s on 4 vCPUs (AMD EPYC).", "Together these used 12 vCPU-minutes."]}}